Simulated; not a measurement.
{"formula": "SiC", "space_group": "P6_3mc", "property": "point defect", "of": {"defect": "K on C's site", "site": ["C", "2b", "1/3", "2/3", 0.4381]}, "method": {"name": "r²SCAN supercell at one k-point, searched from several starting structures in PBEsol, corrected for its size, and set against HSE06's band edges, with the energies of the states that are stable or nearly so from a larger supercell of 184 atoms", "program": "VASP 6.6.1, with our DFT code for the band edges and the permittivity, and pydefect 0.10.1 for the correction", "known_error": "This sort of defect wasn't checked systematically, but donors' levels deeper than 0.1 eV were 0.4 eV from measured ones on average, and anion vacancies' 0.6 eV; formation energies were 0.5 eV off for Schottky and Frenkel pairs, nearly all in halides, and a like calculation of neutral oxygen vacancies was 0.8 eV off; those tests had no larger supercell."}, "notes": ["The remaining notes are on the crystal's structure and ground state.", "A crystal with this formula and space group has been made, but this one began from another, predicted structure, and needn't have the same arrangement of atoms.", "The gap in r²SCAN is typically 20 to 30% too narrow, by our tests."], "caution": "Some of these results are doubtful; see the notes after them.", "structure": {"cell": {"a": 3.078, "c": 10.076}, "sites": [["Si", "2a", 0, 0, 0], ["Si", "2b", "1/3", "2/3", 0.2501], ["C", "2a", 0, 0, 0.1874], ["C", "2b", "1/3", "2/3", 0.4381]], "relaxed_in": "r²SCAN", "starting_structure": "a calculated one from the Alexandria database"}, "values": {"host_band_gap_eV": 3.14, "stable_charges": [3, 2, 1, 0, -1, -2], "further_charges_may_be_stable": true, "transition_levels": [{"charges": "+3/+2", "above_valence_band_eV": 1.03, "below_conduction_band_eV": 2.12}, {"charges": "+2/+1", "above_valence_band_eV": 1.57, "below_conduction_band_eV": 1.57}, {"charges": "+1/0", "above_valence_band_eV": 2.29, "below_conduction_band_eV": 0.85}, {"charges": "0/-1", "above_valence_band_eV": 2.6, "below_conduction_band_eV": 0.54}, {"charges": "-1/-2", "above_valence_band_eV": 2.89, "below_conduction_band_eV": 0.25}], "formation_energy_with_fermi_level_at_valence_band_top_eV": {"+3": 7.35, "+2": 8.38, "+1": 9.95, "0": 12.25, "-1": 14.85, "-2": 17.74, "-3": 21.46}, "formation_energy_with_fermi_level_in_mid_gap_eV": 11.52, "growth_for_these_energies": {"favours_the_defect": "most", "chemical_potentials_from_elements_at_0_K_eV": {"K": -0.28, "C": -0.6}, "in_equilibrium_with": ["solid KSi from the Materials Project"]}, "unpaired_electrons": {"+3": null, "+2": 1, "+1": 2, "0": null, "-1": 2, "-2": 1}, "capture_of_a_carrier": {"charge_before": 1, "captures": "hole", "zero_phonon_line_eV": 1.57, "relaxation_energy_eV": 0.21, "mean_phonon_energy_meV": 83, "huang_rhys_factor": 2.5, "classical_barrier_to_nonradiative_capture_eV": 2.21, "emission_peak_if_radiative_eV": 1.36, "emission_width_at_300_K_eV": 0.32}}, "ground_state": {"method": "r²SCAN", "program": "our DFT code", "energy_above_hull_meV_per_atom": 0, "magnetic_order": "none"}, "notes_on_the_results": {"notes": ["Charges from +3 to −3 were calculated, in a supercell of 96 atoms whose images lie 10.1 Å apart. There, at one mean-value k-point, away from Γ, VASP relaxed 56 defect structures with PBEsol, and then, with r²SCAN, the best at each charge that the defect held. A relaxation stops, often at its first step in the second functional, once it is predicted to gain under 4 meV more in the first or 8 meV in the second, and that gain is counted. One that runs out of steps may have up to 50 meV left. The size correction (after Kumagai and Oba) uses a static permittivity of 9.8 to 10.4 by axis. Each of two sites of C had its own search through the charges. The numbers here are for the site C2, on which the defect costs least in r²SCAN, to within 0.05 eV, at a charge of 0.", "Aligned by the mean electrostatic potential, HSE06's valence-band top lies 0.49 eV below r²SCAN's, and its conduction-band bottom 0.04 eV above r²SCAN's, whose gap is 2.61 eV with the supercell's settings. Unless it is said below, a deep level stays put while those edges move, so its depth changes by that edge's shift.", "With r²SCAN, VASP also relaxed the states that are stable or nearly so in a larger supercell, of 184 atoms whose images lie 13.0 Å apart, and corrected them likewise. That changed their energies by +0.25 eV at +3, +0.12 eV at +2, +0.01 eV at +1, +0.01 eV at 0, −0.06 eV at −1 and −0.27 eV at −2. The results include those changes, while the structures, the relaxation that follows a capture and any other state's energy are the first cell's. Counting from the valence-band top, the first cell alone gave (+3/+2) at 1.16 eV; (+2/+1) at 1.68 eV; (+1/0) at 2.30 eV; (0/−1) at 2.67 eV; (−1/−2) at 3.10 eV. A still larger cell might move (+3/+2), (+2/+1), (−1/−2) and the formation energy by up to as much again, either way.", "At a charge of −2, with one unpaired electron and 41% of the atoms' spin on one Si, it has 4 Si at 2.72 Å and 12 C at 3.07 to 3.16 Å, where C had 4 Si at 1.89 Å and 12 C at 3.08 Å, and 4 Si atoms have moved 0.8 to 0.9 Å away from the defect's site. At a charge of −1, with two unpaired electrons and 44% of the atoms' spin on three Si, it has 4 Si at 2.71 Å and 12 C at 3.09 to 3.15 Å, where C had 4 Si at 1.89 Å and 12 C at 3.08 Å, and 4 Si atoms have moved 0.8 to 0.9 Å away from the defect's site. At a charge of 0, with one unpaired electron and 56% of the atoms' spin on three Si, it has 4 Si at 2.69 Å and 12 C at 3.05 to 3.18 Å, where C had 4 Si at 1.89 Å and 12 C at 3.08 Å, and 4 Si atoms have moved 0.8 to 0.9 Å away from the defect's site. At a charge of +1, with two unpaired electrons and 54% of the atoms' spin on four Si, it has 4 Si at 2.68 Å and 12 C at 3.10 to 3.14 Å, where C had 4 Si at 1.89 Å and 12 C at 3.08 Å, and 4 Si atoms have moved 0.8 Å away from the defect's site. At a charge of +2, with one unpaired electron and 44% of the atoms' spin on one Si, it has 4 Si at 2.66 Å and 12 C at 3.09 to 3.14 Å, where C had 4 Si at 1.89 Å and 12 C at 3.08 Å, and 4 Si atoms have moved 0.8 Å away from the defect's site.", "At a charge of +1 the defect can capture a hole from the valence-band top, which frees 1.57 eV. The atoms then move, by 0.5 amu^½ Å in mass-weighted distance, and give 0.21 eV to phonons, so the emission peaks at 1.36 eV. Of that relaxation, 0.08 eV is the correction for the cell's size, mostly for the ions' polarisation beyond it. The motion and its forces are only those within the cell. By the forces that set off that motion, the phonons' mean energy is 83 meV, and so the Huang–Rhys factor is 2.5. That makes the band 0.31 eV wide at half its height in the cold, and 0.32 eV at 300 K. The two states' parabolas cross 2.2 eV up, which is the classical barrier to capture without light. Any error in HSE06's gap passes into these energies. Stiff modes rule the phonons' mean energy, so the Huang–Rhys factor is a lower bound. In our tests in GaN, this method's emission peaks were 0.15 to 0.9 eV too low.", "The spin isn't settled, since in the first supercell, with two unpaired electrons the charge of +3 lies only about 0.08 eV higher than with none; and with three unpaired electrons the charge of 0 lies only about 0.08 eV higher than with one. That near the conduction-band bottom, and at so high a charge, (−1/−2) may not lie in the gap at all, given the error of the correction for the cell's size.", "The levels on the other site are only for information, and are from r²SCAN's energies in the first supercell, counted from HSE06's valence-band top. On C1 it costs 0.43 eV less in mid-gap, and has (+3/+2) at 1.21 eV; (+2/+1) at 2.15 eV; (+1/0) at 2.61 eV.", "The supercell's shape and volume were held, and the strain around this K reaches its images, so the formation energies may be too high or too low.", "The size correction reaches 1.5 eV in the first supercell, so the energy at a charge of +3 is less sure. Its structure at a charge of +3 isn't described here, and may differ by bonds that are broken or made. No charge more positive than +3 was calculated, though it may reach one, so a level may be missing, and the formation energy too high. Each charge's spin was chosen at a k-point that splits degenerate levels, and in PBEsol unless another came close there, so a higher one may be the true one. Only the nearest neighbours are listed, so longer bonds may be left out. An element's sites are numbered in the order in which the structure lists them. HSE06 often makes so wide a gap too narrow, by a few tenths of an eV or, in the widest, by over 2 eV, so levels may lie further from one edge or both than is given, and one just inside the true gap may be missed. The edges' error also passes into the formation energies of charged states, and of those with a shallow or localised carrier.", "The functionals r²SCAN, HSE06 and DD-RSH-CAM agree that this defect can turn positive (a donor level) or negative (an acceptor level), and that it is stable at a charge of +3, +2, +1, 0, −1 and −2. A level counts here however deep it is, and needn't dope the crystal. Further charges may be stable in each. Of the levels that can be compared, (0/−1) differs most: r²SCAN, HSE06 and DD-RSH-CAM put it 83%, 80% and 79% of the way up their gaps, and differ by 4% of the gap. These results aren't independent: each hybrid starts from r²SCAN's structures and spins and tries no other charge, and r²SCAN takes HSE06's band edges.", "Across a series of dopants on C's site in this crystal, r²SCAN, HSE06 and DD-RSH-CAM mostly agree on the trend of the levels that all three give as values. Among 26 dopants, 612 pairs of those levels have the same charges and lie at least 5% of the gap apart in some functional, and all three put 551 of these pairs in the same order. That leaves out any level that one of them doesn't settle, on which they may agree less. On whether a dopant can turn positive, negative, both or neither anywhere in the gap, they agree for 20 of the 24 whose stable charges all three give."]}, "run_times": {"this_property": ["Our DFT code, r²SCAN single point (8 atoms, 192 k-points): 10 s on 4 vCPUs (Intel Xeon).", "Our DFT code, HSE06 single point with band energies (8 atoms, 192 k-points, bands at 2 k-points): 10 s on 16 vCPUs (Intel Xeon).", "Our DFT code, r²SCAN single point with band energies (8 atoms, 300 k-points, bands at 4 k-points): 7 s on 4 vCPUs (Intel Xeon).", "Our DFT code, r²SCAN DFPT Γ-point phonons, permittivity and Born charges with their ground state (8 atoms, 192 k-points, further k-points of its own for the field's response): 13 s on 16 vCPUs (Intel Xeon).", "pydefect, finite-size charge corrections, 76 runs: 2 to 3 s each on 4 vCPUs, summing to 3.2 min.", "Its runs, timed or not, include those on the perfect crystal, and any on an element, but not those behind its hull of competing phases."]}}